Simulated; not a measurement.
{"formula": "KAl2(PO4)2F·4H2O", "space_group": "Pba2", "property": "electric field gradients and quadrupole couplings", "method": {"name": "r²SCAN+rVV10", "program": "dft", "known_error": "In our tests on 74 crystals, 83 quadrupole couplings of various elements lay typically 10% from the measured ones, and within 25% four times in five, though small ones can be far off."}, "notes": ["The gradients are for atoms at rest. Vzz is the tensor's principal value of largest size. A coupling is the size of eQVzz/h, for the isotope's tabulated quadrupole moment Q (Stone, IAEA, INDC(NDS)-0833, 2021). A site's number counts its element's sites in the structure's order.", "Our tests had no ²H. Where water or a CH₃, NH₃ or NH₄ group turns, a measured coupling is an average, and can be far smaller.", "The remaining notes are on the crystal's structure and ground state.", "The gap in r²SCAN+rVV10 is typically 20 to 30% too narrow, by our tests."], "caution": "Some of these results are doubtful; see the notes after them.", "values": {"sites": {"K": {"Vzz_1e21_V_per_m2": -2.77, "asymmetry": 0.98, "isotope": "39K", "quadrupole_coupling_size_MHz": 4.04, "highest_NQR_line_MHz": 2.32}, "Al": {"Vzz_1e21_V_per_m2": 0.53, "asymmetry": 0.61, "Vzz_axis": "at 69° to its shortest bond (to O)", "isotope": "27Al", "quadrupole_coupling_size_MHz": 1.89, "highest_NQR_line_MHz": 0.532}, "H1": {"Vzz_1e21_V_per_m2": 3.11, "asymmetry": 0.12, "isotope": "2H", "quadrupole_coupling_size_MHz": 0.215, "highest_NQR_line_MHz": 0.167}, "H2": {"Vzz_1e21_V_per_m2": 3.04, "asymmetry": 0.09, "isotope": "2H", "quadrupole_coupling_size_MHz": 0.21, "highest_NQR_line_MHz": 0.163}, "H3": {"Vzz_1e21_V_per_m2": 3.25, "asymmetry": 0.09, "isotope": "2H", "quadrupole_coupling_size_MHz": 0.224, "highest_NQR_line_MHz": 0.174}, "H4": {"Vzz_1e21_V_per_m2": 3.23, "asymmetry": 0.11, "isotope": "2H", "quadrupole_coupling_size_MHz": 0.223, "highest_NQR_line_MHz": 0.173}, "P": {"Vzz_1e21_V_per_m2": -0.73, "asymmetry": 0.33}, "O1": {"Vzz_1e21_V_per_m2": 9.41, "asymmetry": 0.33, "isotope": "17O", "quadrupole_coupling_size_MHz": 5.82, "highest_NQR_line_MHz": 1.71}, "O2": {"Vzz_1e21_V_per_m2": -12.4, "asymmetry": 0.72, "isotope": "17O", "quadrupole_coupling_size_MHz": 7.7, "highest_NQR_line_MHz": 2.13}, "O3": {"Vzz_1e21_V_per_m2": 7.55, "asymmetry": 0.08, "isotope": "17O", "quadrupole_coupling_size_MHz": 4.68, "highest_NQR_line_MHz": 1.4}, "O4": {"Vzz_1e21_V_per_m2": 9.38, "asymmetry": 0.35, "isotope": "17O", "quadrupole_coupling_size_MHz": 5.8, "highest_NQR_line_MHz": 1.7}, "O5": {"Vzz_1e21_V_per_m2": 9.95, "asymmetry": 0.12, "isotope": "17O", "quadrupole_coupling_size_MHz": 6.16, "highest_NQR_line_MHz": 1.84}, "O6": {"Vzz_1e21_V_per_m2": -12.8, "asymmetry": 0.75, "isotope": "17O", "quadrupole_coupling_size_MHz": 7.94, "highest_NQR_line_MHz": 2.19}, "F": {"Vzz_1e21_V_per_m2": 8.75, "asymmetry": 0.28}}}, "structure": {"cell": {"a": 9.249, "b": 9.712, "c": 5.474}, "sites": [["K", "2a", 0, 0, 0.0011], ["Al", "4c", 0.1431, 0.3906, 0.0464], ["H", "4c", 0.0178, 0.729, 0.3637], ["H", "4c", 0.1468, 0.227, 0.4006], ["H", "4c", 0.2156, 0.8845, 0.4404], ["H", "4c", 0.2252, 0.5392, 0.4109], ["P", "4c", 0.1452, 0.6764, 0.7939], ["O", "4c", 0.0204, 0.324, 0.8133], ["O", "4c", 0.0725, 0.248, 0.2761], ["O", "4c", 0.1846, 0.7091, 0.5266], ["O", "4c", 0.2105, 0.536, 0.8614], ["O", "4c", 0.2021, 0.7864, 0.9693], ["O", "4c", 0.2369, 0.9585, 0.3227], ["F", "2b", 0, 0.5, 0.1803]], "relaxed_in": "r²SCAN+rVV10", "starting_structure": "a measured one from the Crystallography Open Database"}, "ground_state": {"method": "r²SCAN+rVV10", "program": "dft", "energy_above_hull_meV_per_atom": 0, "magnetic_order": "none"}, "notes_on_the_results": {"notes": ["By Löwdin's projections, Al's p orbital along the axis of Vzz holds 0.40 electrons, and the two across it 0.40 each on average. These counts move charge from anions to cations, so they compare only between sites with like neighbours, and to about 0.03 electron. In our tests an imbalance of under 0.2 electron followed the gradient poorly.", "Where the asymmetry is near 1, Vzz's sign and axis say little."]}, "run_times": {"this_property": ["r²SCAN+rVV10 single point with electric field gradients (52 atoms, 90 k-points): 19 s on 16 vCPUs (AMD EPYC).", "r²SCAN+rVV10 single point (52 atoms, 90 k-points): 45 s on 16 vCPUs (AMD EPYC).", "Together these used 17 vCPU-minutes."]}}